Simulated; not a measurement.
{"formula": "CoAu2InO6", "space_group": "C2/c", "property": "band gap", "method": {"name": "HSE06, without phonons or spin–orbit coupling, but for the values that name the coupling", "program": "dft", "known_error": "In our one test on a compound with trivalent Cu, Ag or Au, the mixed-valent AgO, HSE06's gap was a few tenths of an eV narrower than the measured one, though it often overstates other metals' gaps between d levels."}, "notes": ["If this gap lies between the filled and the empty d levels of Co, HSE06 may overstate it, since in pyrite it sets such levels over 1 eV farther apart than GW does (Zhang and Jiang, 2021, Front. Chem. 9, 747972)."], "values": {"band_gap_eV": 2.57, "gap_type": "direct", "valence_top_at": "Γ", "conduction_bottom_at": "Γ", "least_direct_gap_eV": 2.57, "band_gap_with_spin_orbit_eV": 2.53}, "structure": {"cell": {"a": 11.882, "b": 7.233, "c": 5.523, "beta": 105.43}, "sites": [["Co", "4e", 0, 0.1022, 0.25], ["Au", "8f", 0.2491, 0.356, 0.2608], ["In", "4e", 0, 0.6515, 0.25], ["O", "8f", 0.0794, 0.3004, 0.1425], ["O", "8f", 0.0806, 0.0883, 0.6147], ["O", "8f", 0.1788, 0.3938, 0.7317]], "relaxed_in": "r²SCAN+U (U = 2.3 eV on Co)", "starting_structure": "a calculated one from the Alexandria database"}, "ground_state": {"method": "r²SCAN+U", "program": "dft", "energy_above_hull_meV_per_atom": 80, "band_gap_eV": 1.28, "band_gap_with_spin_orbit_eV": 1.24, "magnetic_order": "none"}, "notes_on_the_results": {"notes": ["The gap with spin–orbit coupling is HSE06's, less the 0.04 eV that the coupling takes from the gap in r²SCAN on this structure.", "In hindsight, the test on AgO probably shows no error of HSE06's."]}, "run_times": {"this_property": ["HSE06 single point (20 atoms, 64 k-points): 35 s on 16 vCPUs (Intel Xeon).", "r²SCAN single point (20 atoms, 48 k-points): 17 s on 4 vCPUs (Intel Xeon).", "r²SCAN single point (20 atoms, 175 k-points): 16 s on 16 vCPUs (Intel Xeon).", "r²SCAN single point with band energies (20 atoms, 48 k-points, bands at 97 k-points): 10 s on 16 vCPUs (Intel Xeon).", "r²SCAN single point with band energies (20 atoms, 48 k-points, bands at 31 k-points): 32 s on 4 vCPUs (Intel Xeon).", "r²SCAN+SOC single point with band energies (20 atoms, 48 k-points, with a search for the band edges over many further k-points): 23 s on 16 vCPUs (Intel Xeon).", "Together these used 26 vCPU-minutes.", "Of these, the runs added for a hybrid functional (methods run: HSE06) used 9.3 vCPU-minutes.", "Of these, the runs added for a study of the band edges with spin–orbit coupling (methods run: r²SCAN, r²SCAN+SOC) used 16 vCPU-minutes.", "A calculation may also rest on runs that weren't added for it."]}}